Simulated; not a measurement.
{"formula": "Cu3O2", "space_group": "R-3m", "property": "surface energy and work function", "of": {"face": "(1 1 -2 0)", "termination": "half a plane of Cu, with CuO2 at 1.46 Å beneath it as cut"}, "method": {"name": "r²SCAN on a slab", "program": "dft", "known_error": "In our r²SCAN tests on four faces of Fe and Ni, work functions were 0.25 to 1.0 eV too low, and Fe's mean surface energy matched measurement; other magnets' are untested."}, "notes": ["The slab was started in the crystal's magnetic order, and no other was tried at the face.", "The surface stress is rough: in our test on one face of a metal, it went from 0.8 to 1.9 N/m with the mesh and the thickness.", "The cut leaves half of one plane on each side, and a face that ends in a whole plane can have very different values.", "The cut breaks 37.2 Cu–Cu (2.71 to 2.92 Å) and 9.3 Cu–O (1.81 Å) bonds per nm², for the two new faces together.", "The slab is bare and stoichiometric. A learned potential (PET-OMat) chose its cut and starting positions, from which r²SCAN relaxed it. A reconstruction may have been missed, and no other thickness was tried.", "The remaining notes are on the crystal's structure and ground state.", "r²SCAN binds monovalent Cu in oxides too weakly against divalent Cu and the metal, by about 0.1 eV for each Cu atom in our test against measurement. So it makes Cu₂O unstable against CuO and Cu, though the real one is stable.", "Without a U, r²SCAN can turn an insulating oxide or halide with moments into a metal."], "caution": "Some of these results are doubtful; see the notes after them.", "structure": {"cell": {"a": 5.843, "c": 6.37}, "sites": [["Cu", "9d", 0.5, 0, 0.5], ["O", "6c", 0, 0, 0.2688]], "relaxed_in": "r²SCAN", "starting_structure": "a calculated one from the Alexandria database", "slab": {"atoms": 20, "thickness_A": 11.7, "surface_cell": {"a": 3.99, "b": 5.42, "gamma": 96.3}}}, "values": {"surface_energy_J_per_m2": 0.33, "work_function_eV": 5.57, "tensile_surface_stress_averaged_over_directions_N_per_m": -1.0, "outer_atoms_move_out_from_slab_middle_A": {"Cu": -1.51}}, "ground_state": {"method": "r²SCAN", "program": "dft", "energy_above_hull_meV_per_atom": 129, "magnetic_order": "ferromagnetic"}, "notes_on_the_results": {"notes": ["Relaxing forms new Cu–O bonds of 1.79 Å in place of severed ones.", "It moves Cu atoms by up to 2.7 Å, so the values are of a face that has rearranged, and may no longer end as it was cut.", "The atoms of so soft a crystal can stay where the learned potential left them, with forces under the limit, so the outer atoms' moves are unsure.", "The remaining notes are on the crystal's structure and ground state.", "DFT often gives a metal weak moments that the real one lacks, so this one's may not be real."]}, "run_times": {"this_property": ["The learned potential PET-OMat, first guess at the structure, which DFT may not use (5 atoms): 7 s on 4 vCPUs (Intel Xeon).", "The learned potential PET-OMat, screening and relaxations of candidate slabs, 3 runs (at most 96 atoms): from 48 s (1 face) to 8.8 min (12 faces) on 16 vCPUs (AMD EPYC), summing to 11 min.", "r²SCAN relaxation in a fixed cell (20 atoms, 70 k-points, spin-polarised, cell with vacuum, 4 steps): 6 s on one H100 GPU.", "r²SCAN relaxation in a fixed cell (25 atoms, 49 k-points, spin-polarised, cell with vacuum, 5 steps): 1.9 min on 4 vCPUs (Intel Xeon Platinum 8259CL).", "r²SCAN relaxation in a fixed cell, 2 runs (spin-polarised, cell with vacuum, 5 steps): 39 s (20 atoms, 70 k-points) and 2.0 min (40 atoms, 40 k-points) on 16 vCPUs (AMD EPYC).", "r²SCAN single point, 2 runs (spin-polarised, cell with vacuum): 57 s (20 atoms, 140 k-points) and 94 s (40 atoms, 70 k-points) on 16 vCPUs (AMD EPYC).", "r²SCAN single point, 6 runs (spin-polarised): from 49 s (25 atoms, 100 k-points, cell with vacuum) to 3.6 min (20 atoms, 140 k-points, cell with vacuum) on 4 vCPUs, summing to 15 min.", "Together these used 5.3 vCPU-hours and 6 s of an H100.", "These runs were for 4 cuts of its faces together."]}}